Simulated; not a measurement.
{"formula": "AlN", "space_group": "R3m", "property": "spontaneous polarisation and its reversal", "method": {"name": "r²SCAN, by the Berry phase along a path from a relaxed non-polar structure, at 0 K", "program": "The DFT code, with our own scripts for that structure, the path, the branch and the barrier", "known_error": "No measurement tests this route's polarisation, but those of 22 ferroelectric phases were typically 28% from the measured ones in our tests."}, "notes": ["The polarisation by this route is the change from the reference, a non-polar structure halfway to the reversed crystal, on the one branch that the Berry phase follows over 7 points of a path from there to the crystal, which are interpolated and not relaxed. It is the charge that this route carries, and one that moves other atoms, or turns whole molecules, can give another size or the opposite sign.", "The reference was relaxed with its symmetry held, and is given with its own axes, origin and order of sites.", "The ideal field comes from the path's steepest slope of the energy against the polarisation, with the whole crystal turning over at once. Real crystals switch at far lower fields, by moving the walls between domains, if they don't break down first.", "References were sought only in the crystal's primitive cell. An antipolar order that needs a larger cell wasn't tried, and could lie far lower, even below the crystal.", "The remaining notes are on the crystal's structure and ground state.", "The gap in r²SCAN is typically 20 to 30% too narrow, by our tests."], "caution": "Some of these results are doubtful; see the notes after them.", "values": {"spontaneous_polarisation_μC_per_cm2": null, "switching_barrier_upper_bound_meV_per_atom": 335, "polar_well_depth_upper_bound_meV_per_atom": 153, "ideal_switching_field_upper_bound_MV_per_cm": 147, "polarisation_by_this_route_μC_per_cm2": 142, "its_components_along_the_axes_μC_per_cm2": {"c": -142}, "quanta_between_branches_μC_per_cm2": {"c": 579}, "shifts_along_the_polarisation_Å": {"Al1": 0.61, "Al2": 0.61, "Al3": 0.62, "Al4": 0.63, "Al5": 0.62, "N1": 0.0, "N2": 0.0, "N3": 0.0, "N4": 0.0, "N5": 0.0}, "reference_band_gap_eV": 5.52, "reference_energy_above_the_crystal_meV_per_atom": 153, "reference_structure": {"space_group": "Fm-3m", "cell": {"a": 4.038}, "sites": [["Al", "4a", 0, 0, 0], ["N", "4b", 0.5, 0.5, 0.5]]}}, "structure": {"cell": {"a": 3.096, "c": 37.681}, "sites": [["Al", "3a", 0, 0, 0], ["Al", "3a", 0, 0, 0.1332], ["Al", "3a", 0, 0, 0.2664], ["Al", "3a", 0, 0, 0.5329], ["Al", "3a", 0, 0, 0.733], ["N", "3a", 0, 0, 0.0828], ["N", "3a", 0, 0, 0.216], ["N", "3a", 0, 0, 0.4828], ["N", "3a", 0, 0, 0.6829], ["N", "3a", 0, 0, 0.9496]], "relaxed_in": "r²SCAN", "starting_structure": "a calculated one from the Open Quantum Materials Database"}, "ground_state": {"method": "r²SCAN", "program": "dft", "energy_above_hull_meV_per_atom": 16, "magnetic_order": "none"}, "notes_on_the_results": {"notes": ["The polarisation is given as this route's and not as the crystal's, since a path with a barrier of over 300 meV per atom doesn't show that a field could reverse the crystal.", "The shifts of the crystal's sites run from the reference to the crystal, and are measured from the mean of the N atoms. The largest shift in any direction is 1.40 Å, of Al.", "The path has a hump, 47% of the way from the crystal to the reference. It may be far smaller or absent on a better path, and another route could be easier. Without the hump, the barrier would be the reference's own height.", "The path has a gap at every point that was calculated.", "The search went on to far references, which take a large shear, or a shift of over 1.2 Å for some atom or 0.56 Å as a root mean square, but any that DFT was given couldn't be relaxed, or changed too far as it relaxed.", "The remaining notes are on the crystal's structure and ground state.", "The crystal lies 16 meV per atom above another structure of this formula, a measured one (COD 9008860) in space group P6_3mc."]}, "run_times": {"this_property": ["r²SCAN relaxation, 2 runs (10 atoms, 96 k-points): 9 s (16 steps) and 12 s (15 steps) on 16 vCPUs (AMD EPYC).", "r²SCAN relaxation, 4 runs (10 atoms): from 7 s (128 k-points, 2 steps) to 13 s (96 k-points, 11 steps) on 4 vCPUs, summing to 40 s.", "r²SCAN single point, 4 runs: from 4 s (2 atoms, 13×13×13 k-mesh) to 7 s (10 atoms, 484 k-points) on 4 vCPUs (AMD EPYC), summing to 23 s.", "r²SCAN single point with band energies, 2 runs (2 atoms, 8×8×8 k-mesh): 5 s (bands at 133 k-points) and 5 s (bands at 11 k-points) on 4 vCPUs (AMD EPYC).", "r²SCAN single point with Berry-phase polarisation, 5 runs (10 atoms, 9×9×9 k-mesh): 11 to 30 s each on 4 vCPUs, summing to 1.7 min.", "r²SCAN single point with Berry-phase polarisation, 2 runs (10 atoms, 9×9×9 k-mesh): 7 to 9 s each on 16 vCPUs (AMD EPYC).", "Together these used 21 vCPU-minutes."]}}